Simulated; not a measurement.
{"material": "LaGe on BP(001)", "family": "metallic compounds on III–V and II–VI semiconductors", "design": {"semiconductor": "BP", "face": "(001)", "contact": "LaGe"}, "name": "LaGe on BP(001)", "semiconductor": "BP", "semiconductor_face": "(001)", "contact": "LaGe", "contact_structure": "relaxed from COD 7222537", "contact_space_group": "Cmcm", "spin": "none, so any magnetic order is left out", "terminating_element": null, "segregated_element": null, "method": "Periodic cells of alternating semiconductor and contact, each with two interfaces and its own orientation of the contact, which takes the strain. The learned potential PET-MAD chose each cell's endings and arrangement. Our DFT code then relaxed all but the semiconductor's middle in r²SCAN (PAW, 480 eV). A barrier joins r²SCAN's Fermi level to the bulk's HSE06 band edges through the electrostatic potential in that middle, with spin–orbit coupling in the valence edge. It and the interface energy are means of the cell's two interfaces. The interface energy is against the bulk semiconductor and the strained contact, whose strain energy is the learned potential's, at the chemical potentials given, which are in the middle of any range that is left free, and against the pure element for any added atoms. That with no reservoir has each cell at the potentials that favour it least, of those that the two crystals allow. A relaxation has settled once its forces are under 0.12 eV/Å and the next step promises under 0.03 eV, or once they are under 0.35 eV/Å and two steps have gained under 0.03 eV.", "check_against_measurements": {"summary": "This method failed its comparison with measurements on such contacts. Against 47 published barriers of cleanly laid contacts on III–V crystals, nearly all pure metals and two on an antimony-covered face, it was 0.30 eV off (root mean square), and 0.19 eV too low on average. The difference between two contacts on one crystal was 0.22 eV off, which is worse than the 0.17 eV of predicting none, though the difference between two semiconductors under one metal did beat that. These compounds, the ordered alloys and interface energies are unchecked. So these values are this method's, and aren't known to be a real contact's.", "properties": {}}, "notes": ["every interface is clean and at 0 K; the search lets the outer 3 to 4 Å of each crystal mix, which for a reactive metal can take up most or all of the contact, as that may be only 11 Å thick", "the search is short and can miss the lowest arrangement, and the barriers have no image lowering or band bending", "the k-mesh is shifted to leave out the zone's centre, so states at a band's very edge aren't sampled; a negative barrier means that the Fermi level lies in the band, and its size is rough", "VASP supplied the band edges' small steps from the k-mesh to the true extrema, and the spin–orbit shift"], "caution": "Some of these results are doubtful; see the notes after them.", "electron_barrier_eV": 0.99, "hole_barrier_eV": 0.96, "hse06_band_gap_eV": 1.95, "interface_energy_J_per_m2": 0.02, "interface_energy_with_no_reservoir_J_per_m2": 1.02, "values_are": "means over the cells", "cells_without_a_result": 0, "barrier_standard_error_eV": 0.14, "barrier_standard_error_is": "from the difference between a cell's two interfaces", "chemical_potentials_against_the_elements_eV": {"B": -0.48, "P": -0.48, "La": -0.95, "Ge": -0.95}, "cells": [{"contact_face": "(001)", "contact_strains_percent": [-1.1, -2.0], "area_angstrom2": 61.6, "formula": "B54Ge16La20P60", "electron_barrier_eV": 1.06, "hole_barrier_eV": 0.89, "interface_energy_J_per_m2": 0.04, "k_mesh": [4, 4, 1], "largest_force_eV_per_angstrom": 0.092, "relaxation_settled": true, "thickest_mixed_layer_angstrom": 0.0, "contact_atoms": 36, "contact_atoms_over_3.6_angstrom_from_the_semiconductors": 28, "structure_from_the_learned_potential": {"lattice_angstrom": [[3.205, 6.409, 0.0], [-6.409, 6.409, 0.0], [1.464, -1.471, 38.489]], "species": ["Ge", "Ge", "Ge", "Ge", "La", "La", "La", "La", "P", "P", "P", "P", "P", "P", "B", "B", "B", "B", "B", "B", "P", "P", "P", "P", "P", "P", "B", "B", "B", "B", "B", "B", "P", "P", "P", "P", "P", "P", "B", "B", "B", "B", "B", "B", "P", "P", "P", "P", "P", "P", "B", "B", "B", "B", "B", "B", "P", "P", "P", "P", "P", "P", "B", "B", "B", "B", "B", "B", "P", "P", "P", "P", "P", "P", "B", "B", "B", "B", "B", "B", "P", "P", "P", "P", "P", "P", "B", "B", "B", "B", "B", "B", "P", "P", "P", "P", "P", "P", "B", "B", "B", "B", "B", "B", "P", "P", "P", "P", "P", "P", "B", "B", "B", "B", "B", "B", "P", "P", "P", "P", "P", "P", "La", "La", "La", "La", "Ge", "Ge", "Ge", "Ge", "La", "La", "La", "La", "Ge", "Ge", "Ge", "Ge", "La", "La", "La", "La", "Ge", "Ge", "Ge", "Ge", "La", "La", "La", "La"], "cartesian_positions_angstrom": [[1.563, 6.252, -14.455], [-1.641, 9.456, -14.455], [-3.029, 4.819, -13.758], [0.176, 1.614, -13.758], [-3.293, 7.629, -12.423], [-0.088, 4.424, -12.423], [0.356, 8.319, -12.169], [-2.849, 11.524, -12.169], [1.575, 6.362, -10.317], [-1.629, 9.567, -10.317], [-4.789, 9.256, -10.223], [-1.584, 6.052, -10.223], [-1.595, 3.63, -10.128], [-4.8, 6.835, -10.128], [-0.038, 9.64, -9.109], [3.167, 6.434, -9.108], [0.022, 6.364, -9.091], [-3.183, 9.569, -9.092], [-3.195, 6.423, -9.058], [0.01, 3.219, -9.058], [-3.2, 11.214, -7.98], [0.004, 8.01, -7.981], [-0.054, 1.608, -7.935], [-3.259, 4.812, -7.934], [-3.151, 8.009, -7.913], [0.054, 4.804, -7.912], [-1.604, 4.803, -6.825], [-4.809, 8.008, -6.825], [1.578, 8.012, -6.799], [-1.627, 11.217, -6.798], [-1.572, 8.017, -6.795], [1.634, 4.814, -6.794], [-1.612, 3.207, -5.672], [-1.593, 6.406, -5.674], [-1.598, 9.616, -5.662], [-4.817, 6.412, -5.672], [1.612, 3.201, -5.675], [1.606, 6.413, -5.662], [3.204, 6.414, -4.528], [0.001, 3.205, -4.541], [0.003, 6.404, -4.531], [-0.0, 9.619, -4.529], [-3.204, 6.41, -4.54], [-3.202, 9.609, -4.531], [0.0, 1.602, -3.399], [0.0, 4.807, -3.399], [0.0, 8.012, -3.399], [-3.205, 4.807, -3.399], [-3.205, 8.012, -3.399], [-3.205, 11.216, -3.399], [-1.602, 11.216, -2.266], [-4.807, 8.012, -2.266], [1.602, 4.807, -2.266], [1.602, 8.012, -2.266], [-1.602, 4.807, -2.266], [-1.602, 8.012, -2.266], [-4.807, 6.409, -1.133], [1.602, 3.205, -1.133], [1.602, 6.409, -1.133], [-1.602, 3.205, -1.133], [-1.602, 6.409, -1.133], [-1.602, 9.614, -1.133], [0.0, 9.614, 0.0], [-3.205, 6.409, 0.0], [-3.205, 9.614, 0.0], [3.205, 6.409, 0.0], [0.0, 3.205, 0.0], [0.0, 6.409, 0.0], [-3.205, 4.807, 1.133], [-3.205, 8.012, 1.133], [-3.205, 11.216, 1.133], [0.0, 1.602, 1.133], [0.0, 4.807, 1.133], [0.0, 8.012, 1.133], [1.602, 8.012, 2.266], [-1.602, 4.807, 2.266], [-1.602, 8.012, 2.266], [-1.602, 11.216, 2.266], [-4.807, 8.012, 2.266], [1.602, 4.807, 2.266], [-1.602, 3.205, 3.399], [-1.602, 6.409, 3.399], [-1.602, 9.614, 3.399], [-4.807, 6.409, 3.399], [1.602, 3.205, 3.399], [1.602, 6.409, 3.399], [3.209, 6.408, 4.529], [0.0, 3.204, 4.541], [-0.005, 6.411, 4.532], [0.005, 9.612, 4.529], [-3.204, 6.408, 4.541], [-3.21, 9.616, 4.531], [0.002, 1.591, 5.672], [-0.005, 4.814, 5.674], [0.001, 8.014, 5.662], [-3.203, 4.795, 5.672], [-3.21, 8.02, 5.674], [-3.204, 11.218, 5.661], [1.607, 4.836, 6.794], [-1.598, 8.04, 6.794], [1.601, 7.985, 6.798], [-1.604, 11.19, 6.798], [-1.608, 4.803, 6.825], [-4.812, 8.007, 6.827], [1.596, 3.256, 7.913], [-1.608, 6.46, 7.912], [-4.804, 6.352, 7.935], [-1.6, 3.148, 7.933], [1.597, 6.41, 7.979], [-1.607, 9.614, 7.979], [0.009, 3.213, 9.058], [-3.194, 6.418, 9.058], [-0.047, 6.427, 9.091], [-3.251, 9.632, 9.091], [0.021, 9.573, 9.108], [-3.184, 12.777, 9.108], [0.417, 1.606, 10.124], [-2.788, 4.811, 10.124], [-0.358, 4.82, 10.222], [-3.562, 8.025, 10.222], [-0.051, 7.982, 10.312], [-3.256, 11.186, 10.312], [1.904, 6.755, 12.163], [-1.301, 9.96, 12.163], [1.212, 3.103, 12.418], [-1.993, 6.307, 12.418], [-4.796, 6.568, 13.758], [-1.592, 3.363, 13.758], [-3.362, 11.165, 14.453], [-0.158, 7.96, 14.453], [-3.602, 4.541, 15.828], [-0.397, 1.337, 15.828], [0.188, 5.127, 15.796], [-3.017, 8.332, 15.796], [-0.245, 7.897, 17.147], [-3.45, 11.102, 17.147], [-1.502, 3.431, 17.933], [-4.707, 6.636, 17.933], [1.867, 6.805, 19.242], [-1.337, 10.009, 19.242], [-1.907, 6.23, 19.244], [1.297, 3.025, 19.244], [-1.495, 3.438, 20.554], [-4.7, 6.642, 20.554], [-0.234, 7.902, 21.34], [-3.438, 11.107, 21.34], [-3.594, 4.542, 22.661], [-0.389, 1.337, 22.661], [0.196, 5.127, 22.695], [-3.008, 8.332, 22.695]]}, "structure_relaxed_in_r2scan": {"lattice_angstrom": [[3.205, 6.409, 0.0], [-6.409, 6.409, 0.0], [1.429, -1.492, 38.492]], "species": ["Ge", "Ge", "Ge", "Ge", "La", "La", "La", "La", "P", "P", "P", "P", "P", "P", "B", "B", "B", "B", "B", "B", "P", "P", "P", "P", "P", "P", "B", "B", "B", "B", "B", "B", "P", "P", "P", "P", "P", "P", "B", "B", "B", "B", "B", "B", "P", "P", "P", "P", "P", "P", "B", "B", "B", "B", "B", "B", "P", "P", "P", "P", "P", "P", "B", "B", "B", "B", "B", "B", "P", "P", "P", "P", "P", "P", "B", "B", "B", "B", "B", "B", "P", "P", "P", "P", "P", "P", "B", "B", "B", "B", "B", "B", "P", "P", "P", "P", "P", "P", "B", "B", "B", "B", "B", "B", "P", "P", "P", "P", "P", "P", "B", "B", "B", "B", "B", "B", "P", "P", "P", "P", "P", "P", "La", "La", "La", "La", "Ge", "Ge", "Ge", "Ge", "La", "La", "La", "La", "Ge", "Ge", "Ge", "Ge", "La", "La", "La", "La", "Ge", "Ge", "Ge", "Ge", "La", "La", "La", "La"], "cartesian_positions_angstrom": [[1.552, 6.246, -14.468], [-1.652, 9.451, -14.468], [-2.99, 4.839, -13.719], [0.214, 1.634, -13.719], [-3.297, 7.648, -12.445], [-0.092, 4.444, -12.445], [0.375, 8.354, -12.182], [-2.83, 11.559, -12.182], [1.572, 6.352, -10.308], [-1.632, 9.556, -10.308], [-4.797, 9.24, -10.188], [-1.592, 6.036, -10.188], [-1.596, 3.646, -10.104], [-4.8, 6.851, -10.104], [-0.044, 9.644, -9.112], [3.16, 6.439, -9.112], [0.018, 6.358, -9.092], [-3.186, 9.563, -9.092], [-3.2, 6.42, -9.056], [0.004, 3.216, -9.056], [-3.203, 11.212, -7.981], [0.002, 8.008, -7.981], [-0.058, 1.608, -7.929], [-3.263, 4.813, -7.928], [-3.153, 8.006, -7.906], [0.052, 4.801, -7.906], [-1.608, 4.801, -6.822], [-4.812, 8.006, -6.822], [1.574, 8.011, -6.796], [-1.63, 11.215, -6.796], [-1.572, 8.016, -6.792], [1.632, 4.811, -6.792], [-1.615, 3.207, -5.671], [-1.594, 6.404, -5.673], [-1.6, 9.615, -5.661], [-4.82, 6.412, -5.671], [1.611, 3.199, -5.673], [1.605, 6.411, -5.661], [3.203, 6.414, -4.529], [-0.001, 3.205, -4.542], [0.002, 6.403, -4.532], [-0.001, 9.619, -4.529], [-3.206, 6.41, -4.542], [-3.203, 9.608, -4.532], [0.0, 1.602, -3.399], [0.0, 4.807, -3.399], [0.0, 8.012, -3.399], [-3.205, 4.807, -3.399], [-3.205, 8.012, -3.399], [-3.205, 11.216, -3.399], [-1.602, 11.216, -2.266], [-4.807, 8.012, -2.266], [1.602, 4.807, -2.266], [1.602, 8.012, -2.266], [-1.602, 4.807, -2.266], [-1.602, 8.012, -2.266], [-4.807, 6.409, -1.133], [1.602, 3.205, -1.133], [1.602, 6.409, -1.133], [-1.602, 3.205, -1.133], [-1.602, 6.409, -1.133], [-1.602, 9.614, -1.133], [0.0, 9.614, 0.0], [-3.205, 6.409, 0.0], [-3.205, 9.614, 0.0], [3.205, 6.409, 0.0], [0.0, 3.205, 0.0], [0.0, 6.409, 0.0], [-3.205, 4.807, 1.133], [-3.205, 8.012, 1.133], [-3.205, 11.216, 1.133], [0.0, 1.602, 1.133], [0.0, 4.807, 1.133], [0.0, 8.012, 1.133], [1.602, 8.012, 2.266], [-1.602, 4.807, 2.266], [-1.602, 8.012, 2.266], [-1.602, 11.216, 2.266], [-4.807, 8.012, 2.266], [1.602, 4.807, 2.266], [-1.602, 3.205, 3.399], [-1.602, 6.409, 3.399], [-1.602, 9.614, 3.399], [-4.807, 6.409, 3.399], [1.602, 3.205, 3.399], [1.602, 6.409, 3.399], [3.21, 6.406, 4.528], [0.001, 3.203, 4.542], [-0.006, 6.411, 4.531], [0.005, 9.612, 4.528], [-3.204, 6.407, 4.542], [-3.21, 9.613, 4.532], [0.002, 1.587, 5.669], [-0.005, 4.815, 5.672], [0.002, 8.013, 5.661], [-3.201, 4.793, 5.67], [-3.211, 8.018, 5.673], [-3.204, 11.216, 5.661], [1.606, 4.835, 6.791], [-1.598, 8.04, 6.791], [1.602, 7.983, 6.795], [-1.603, 11.186, 6.794], [-1.607, 4.799, 6.821], [-4.813, 8.003, 6.821], [1.597, 3.252, 7.904], [-1.609, 6.458, 7.904], [-4.8, 6.347, 7.928], [-1.596, 3.143, 7.929], [1.598, 6.41, 7.979], [-1.607, 9.614, 7.979], [0.012, 3.204, 9.055], [-3.192, 6.409, 9.055], [-0.051, 6.424, 9.087], [-3.255, 9.628, 9.088], [0.028, 9.566, 9.109], [-3.176, 12.771, 9.109], [0.446, 1.604, 10.105], [-2.759, 4.808, 10.105], [-0.369, 4.813, 10.185], [-3.574, 8.017, 10.186], [-0.071, 7.976, 10.303], [-3.275, 11.181, 10.304], [1.928, 6.768, 12.162], [-1.276, 9.973, 12.162], [1.21, 3.11, 12.447], [-1.994, 6.314, 12.447], [-4.788, 6.592, 13.713], [-1.583, 3.388, 13.713], [-3.391, 11.146, 14.459], [-0.186, 7.941, 14.459], [-3.579, 4.558, 15.796], [-0.374, 1.353, 15.797], [0.161, 5.129, 15.815], [-3.044, 8.334, 15.815], [-0.209, 7.956, 17.171], [-3.414, 11.16, 17.171], [-1.523, 3.425, 17.945], [-4.727, 6.63, 17.945], [1.868, 6.824, 19.249], [-1.337, 10.029, 19.249], [-1.871, 6.284, 19.241], [1.333, 3.08, 19.241], [-1.524, 3.422, 20.537], [-4.729, 6.626, 20.537], [-0.214, 7.947, 21.325], [-3.419, 11.151, 21.325], [-3.58, 4.551, 22.682], [-0.376, 1.346, 22.682], [0.161, 5.111, 22.681], [-3.043, 8.316, 22.681]]}}, {"contact_face": "(010)", "contact_strains_percent": [4.9, -5.4], "area_angstrom2": 61.6, "formula": "B54Ge16La20P62", "electron_barrier_eV": 1.04, "hole_barrier_eV": 0.91, "interface_energy_J_per_m2": -0.22, "rough_electron_barriers_at_the_semiconductors_upper_and_lower_faces_from_the_field_in_its_middle_eV": [0.64, 1.44], "k_mesh": [4, 4, 1], "largest_force_eV_per_angstrom": 0.099, "relaxation_settled": true, "thickest_mixed_layer_angstrom": 0.7, "contact_atoms": 36, "contact_atoms_over_3.6_angstrom_from_the_semiconductors": 26, "structure_from_the_learned_potential": {"lattice_angstrom": [[6.409, 0.0, 0.0], [0.0, 9.614, 0.0], [-1.591, 2.371, 38.918]], "species": ["La", "La", "Ge", "Ge", "Ge", "Ge", "La", "La", "P", "La", "La", "P", "P", "P", "P", "P", "P", "B", "B", "B", "B", "B", "B", "P", "P", "P", "P", "P", "P", "B", "B", "B", "B", "B", "B", "P", "P", "P", "P", "P", "P", "B", "B", "B", "B", "B", "B", "P", "P", "P", "P", "P", "P", "B", "B", "B", "B", "B", "B", "P", "P", "P", "P", "P", "P", "B", "B", "B", "B", "B", "B", "P", "P", "P", "P", "P", "P", "B", "B", "B", "B", "B", "B", "P", "P", "P", "P", "P", "P", "B", "B", "B", "B", "B", "B", "P", "P", "P", "P", "P", "P", "B", "B", "B", "B", "B", "B", "P", "P", "P", "P", "P", "P", "B", "B", "B", "B", "B", "B", "P", "P", "P", "P", "P", "P", "La", "La", "P", "La", "La", "Ge", "Ge", "Ge", "Ge", "La", "La", "La", "La", "Ge", "Ge", "Ge", "Ge", "La", "La", "La", "La", "Ge", "Ge", "Ge", "Ge", "La", "La"], "cartesian_positions_angstrom": [[3.201, 6.429, -15.416], [3.203, 1.624, -15.33], [5.151, 4.084, -14.667], [5.152, 8.775, -14.674], [1.254, 4.082, -14.661], [1.254, 8.779, -14.665], [6.406, 6.435, -12.88], [6.4, 1.621, -12.648], [3.213, 1.613, -12.651], [3.204, 8.543, -11.971], [3.207, 4.293, -11.961], [1.596, 6.417, -10.385], [4.816, 6.415, -10.386], [1.533, 2.738, -10.122], [4.882, 2.739, -10.119], [1.532, 0.464, -10.124], [4.882, 0.465, -10.123], [3.207, 6.411, -9.23], [0.002, 6.411, -9.202], [3.207, 3.101, -9.067], [3.208, 0.104, -9.068], [6.413, 3.111, -8.962], [0.003, 0.094, -8.963], [3.207, 8.021, -8.036], [3.207, 4.8, -8.037], [0.002, 8.009, -8.009], [0.002, 4.811, -8.01], [3.207, 1.602, -7.822], [6.411, 1.603, -7.759], [1.61, 8.012, -6.86], [4.804, 8.012, -6.859], [1.61, 4.808, -6.86], [4.803, 4.808, -6.86], [4.798, 1.603, -6.702], [1.615, 1.603, -6.702], [1.609, 3.234, -5.652], [1.61, 6.409, -5.71], [1.609, -0.029, -5.651], [4.802, 3.234, -5.651], [4.802, 6.41, -5.71], [4.802, -0.029, -5.651], [3.205, -0.017, -4.52], [3.205, 3.222, -4.52], [3.206, 6.41, -4.554], [6.41, -0.014, -4.525], [6.41, 3.22, -4.526], [6.411, 6.41, -4.56], [3.205, 1.602, -3.399], [3.205, 4.807, -3.399], [3.205, 8.012, -3.399], [6.409, 1.602, -3.399], [6.409, 4.807, -3.399], [6.409, 8.012, -3.399], [4.807, 8.012, -2.266], [4.807, 1.602, -2.266], [4.807, 4.807, -2.266], [1.602, 8.012, -2.266], [1.602, 1.602, -2.266], [1.602, 4.807, -2.266], [4.807, 9.614, -1.133], [4.807, 3.205, -1.133], [4.807, 6.409, -1.133], [1.602, 9.614, -1.133], [1.602, 3.205, -1.133], [1.602, 6.409, -1.133], [0.0, 6.409, 0.0], [0.0, 0.0, 0.0], [0.0, 3.205, 0.0], [3.205, 6.409, 0.0], [3.205, 0.0, 0.0], [3.205, 3.205, 0.0], [0.0, 8.012, 1.133], [0.0, 1.602, 1.133], [0.0, 4.807, 1.133], [3.205, 8.012, 1.133], [3.205, 1.602, 1.133], [3.205, 4.807, 1.133], [1.602, 4.807, 2.266], [1.602, 8.012, 2.266], [1.602, 1.602, 2.266], [4.807, 4.807, 2.266], [4.807, 8.012, 2.266], [4.807, 1.602, 2.266], [1.602, 6.409, 3.399], [1.602, 0.0, 3.399], [1.602, 3.205, 3.399], [4.807, 6.409, 3.399], [4.807, 0.0, 3.399], [4.807, 3.205, 3.399], [3.218, 3.203, 4.533], [3.213, 6.409, 4.538], [3.218, 0.002, 4.533], [-0.014, 3.202, 4.533], [-0.009, 6.409, 4.538], [-0.014, 0.003, 4.533], [3.221, 4.799, 5.67], [3.222, 8.018, 5.67], [3.223, 1.602, 5.671], [-0.019, 4.798, 5.67], [-0.019, 8.019, 5.669], [-0.021, 1.602, 5.672], [1.601, 1.602, 6.748], [1.601, 8.034, 6.753], [1.601, 4.784, 6.754], [4.806, 4.807, 6.858], [4.806, 8.011, 6.858], [4.805, 1.602, 6.868], [1.601, 6.409, 7.81], [1.601, 0.032, 7.876], [1.6, 3.171, 7.876], [4.804, 3.216, 8.028], [4.804, 9.601, 8.028], [4.804, 6.409, 8.035], [3.096, 6.408, 9.041], [0.104, 6.41, 9.04], [3.136, 0.023, 9.102], [0.064, 0.023, 9.101], [3.136, 3.18, 9.102], [0.063, 3.181, 9.102], [0.472, 7.991, 10.162], [2.726, 4.826, 10.164], [0.471, 4.826, 10.164], [2.727, 7.99, 10.165], [0.21, 1.6, 10.302], [2.99, 1.6, 10.303], [4.806, 9.14, 11.942], [4.803, 3.668, 11.944], [4.808, 6.404, 12.492], [1.599, 6.402, 12.658], [1.601, 1.591, 13.003], [2.865, 3.951, 14.668], [2.866, 8.854, 14.666], [0.346, 8.854, 14.67], [0.346, 3.952, 14.674], [4.81, 6.4, 15.234], [4.811, 1.595, 15.401], [1.609, 1.594, 16.699], [1.608, 6.402, 16.553], [3.53, 8.798, 17.35], [3.527, 3.999, 17.358], [6.098, 8.8, 17.353], [6.102, 3.999, 17.358], [4.813, 1.602, 19.054], [4.813, 6.391, 19.014], [1.611, 8.788, 19.852], [1.61, 4.002, 19.894], [2.899, 1.584, 21.546], [2.903, 6.403, 21.54], [0.328, 1.585, 21.548], [0.326, 6.405, 21.543], [4.818, 8.797, 22.232], [4.818, 3.997, 22.359]]}, "structure_relaxed_in_r2scan": {"lattice_angstrom": [[6.409, 0.0, 0.0], [0.0, 9.614, 0.0], [-1.598, 2.397, 39.145]], "species": ["La", "La", "Ge", "Ge", "Ge", "Ge", "La", "La", "P", "La", "La", "P", "P", "P", "P", "P", "P", "B", "B", "B", "B", "B", "B", "P", "P", "P", "P", "P", "P", "B", "B", "B", "B", "B", "B", "P", "P", "P", "P", "P", "P", "B", "B", "B", "B", "B", "B", "P", "P", "P", "P", "P", "P", "B", "B", "B", "B", "B", "B", "P", "P", "P", "P", "P", "P", "B", "B", "B", "B", "B", "B", "P", "P", "P", "P", "P", "P", "B", "B", "B", "B", "B", "B", "P", "P", "P", "P", "P", "P", "B", "B", "B", "B", "B", "B", "P", "P", "P", "P", "P", "P", "B", "B", "B", "B", "B", "B", "P", "P", "P", "P", "P", "P", "B", "B", "B", "B", "B", "B", "P", "P", "P", "P", "P", "P", "La", "La", "P", "La", "La", "Ge", "Ge", "Ge", "Ge", "La", "La", "La", "La", "Ge", "Ge", "Ge", "Ge", "La", "La", "La", "La", "Ge", "Ge", "Ge", "Ge", "La", "La"], "cartesian_positions_angstrom": [[3.204, 6.41, -15.449], [3.204, 1.601, -15.342], [5.172, 4.052, -14.701], [5.172, 8.766, -14.704], [1.236, 4.052, -14.702], [1.236, 8.766, -14.705], [6.409, 6.398, -12.864], [6.409, 1.6, -12.753], [3.204, 1.603, -12.629], [3.204, 8.523, -11.95], [3.205, 4.295, -11.955], [1.595, 6.41, -10.369], [4.813, 6.411, -10.369], [1.519, 2.751, -10.135], [4.889, 2.751, -10.135], [1.52, 0.46, -10.134], [4.888, 0.46, -10.134], [3.204, 6.411, -9.206], [-0.0, 6.41, -9.2], [3.204, 3.106, -9.08], [3.204, 0.102, -9.08], [6.409, 3.108, -8.966], [-0.0, 0.1, -8.967], [3.206, 8.025, -8.03], [3.206, 4.796, -8.03], [0.001, 8.015, -8.008], [0.001, 4.807, -8.007], [3.205, 1.604, -7.841], [6.409, 1.604, -7.758], [1.606, 8.018, -6.856], [4.805, 8.018, -6.856], [1.606, 4.802, -6.856], [4.804, 4.802, -6.855], [4.793, 1.603, -6.707], [1.617, 1.603, -6.707], [1.61, 3.231, -5.652], [1.61, 6.41, -5.713], [1.61, -0.025, -5.652], [4.8, 3.231, -5.652], [4.801, 6.41, -5.713], [4.8, -0.025, -5.651], [3.205, -0.017, -4.518], [3.205, 3.222, -4.518], [3.205, 6.41, -4.554], [6.41, -0.013, -4.526], [6.41, 3.218, -4.526], [6.41, 6.41, -4.561], [3.205, 1.602, -3.399], [3.205, 4.807, -3.399], [3.205, 8.012, -3.399], [6.409, 1.602, -3.399], [6.409, 4.807, -3.399], [6.409, 8.012, -3.399], [4.807, 8.012, -2.266], [4.807, 1.602, -2.266], [4.807, 4.807, -2.266], [1.602, 8.012, -2.266], [1.602, 1.602, -2.266], [1.602, 4.807, -2.266], [4.807, 9.614, -1.133], [4.807, 3.205, -1.133], [4.807, 6.409, -1.133], [1.602, 9.614, -1.133], [1.602, 3.205, -1.133], [1.602, 6.409, -1.133], [0.0, 6.409, 0.0], [0.0, 0.0, 0.0], [0.0, 3.205, 0.0], [3.205, 6.409, 0.0], [3.205, 0.0, 0.0], [3.205, 3.205, 0.0], [0.0, 8.012, 1.133], [0.0, 1.602, 1.133], [0.0, 4.807, 1.133], [3.205, 8.012, 1.133], [3.205, 1.602, 1.133], [3.205, 4.807, 1.133], [1.602, 4.807, 2.266], [1.602, 8.012, 2.266], [1.602, 1.602, 2.266], [4.807, 4.807, 2.266], [4.807, 8.012, 2.266], [4.807, 1.602, 2.266], [1.602, 6.409, 3.399], [1.602, 0.0, 3.399], [1.602, 3.205, 3.399], [4.807, 6.409, 3.399], [4.807, 0.0, 3.399], [4.807, 3.205, 3.399], [3.221, 3.204, 4.533], [3.22, 6.409, 4.536], [3.221, 0.001, 4.533], [-0.016, 3.204, 4.533], [-0.015, 6.41, 4.536], [-0.016, 0.0, 4.533], [3.227, 4.802, 5.667], [3.227, 8.015, 5.666], [3.228, 1.602, 5.665], [-0.022, 4.803, 5.667], [-0.022, 8.015, 5.667], [-0.023, 1.602, 5.665], [1.602, 1.602, 6.737], [1.603, 8.017, 6.738], [1.603, 4.801, 6.738], [4.807, 4.808, 6.868], [4.807, 8.011, 6.868], [4.807, 1.602, 6.867], [1.602, 6.409, 7.821], [1.602, 0.007, 7.836], [1.602, 3.197, 7.836], [4.807, 3.201, 8.034], [4.808, 9.617, 8.034], [4.807, 6.409, 8.034], [3.103, 6.409, 9.055], [0.102, 6.409, 9.055], [3.104, -0.003, 9.079], [0.101, -0.003, 9.079], [3.104, 3.206, 9.079], [0.102, 3.206, 9.079], [0.465, 7.994, 10.179], [2.74, 4.823, 10.178], [0.465, 4.823, 10.178], [2.74, 7.994, 10.179], [0.432, 1.602, 10.217], [2.772, 1.601, 10.217], [4.808, 9.108, 12.079], [4.807, 3.706, 12.075], [4.808, 6.407, 12.574], [1.604, 6.406, 12.809], [1.604, 1.603, 13.138], [2.843, 3.994, 14.712], [2.845, 8.82, 14.717], [0.364, 8.82, 14.718], [0.365, 3.994, 14.713], [4.809, 6.405, 15.359], [4.809, 1.601, 15.447], [1.605, 1.604, 16.784], [1.605, 6.4, 16.647], [3.56, 8.801, 17.438], [3.562, 4.01, 17.459], [6.06, 8.801, 17.437], [6.058, 4.01, 17.458], [4.81, 1.599, 19.187], [4.81, 6.403, 19.188], [1.606, 8.807, 19.972], [1.606, 4.008, 19.988], [2.863, 1.6, 21.701], [2.86, 6.401, 21.691], [0.349, 1.6, 21.7], [0.352, 6.401, 21.691], [4.811, 8.801, 22.42], [4.811, 4.006, 22.522]]}}, {"contact_face": "(110)", "contact_strains_percent": [5.8, -1.9], "area_angstrom2": 51.3, "formula": "B45Ge12La16P52", "electron_barrier_eV": 0.87, "hole_barrier_eV": 1.08, "interface_energy_J_per_m2": 0.25, "rough_electron_barriers_at_the_semiconductors_upper_and_lower_faces_from_the_field_in_its_middle_eV": [1.03, 0.71], "k_mesh": [4, 4, 1], "largest_force_eV_per_angstrom": 0.101, "relaxation_settled": true, "thickest_mixed_layer_angstrom": 1.4, "contact_atoms": 28, "contact_atoms_over_3.6_angstrom_from_the_semiconductors": 18, "structure_from_the_learned_potential": {"lattice_angstrom": [[3.205, 6.409, 0.0], [-6.409, 3.205, 0.0], [-1.608, 1.113, 38.181]], "species": ["Ge", "Ge", "P", "La", "La", "La", "La", "P", "P", "P", "P", "P", "B", "B", "B", "B", "B", "P", "P", "P", "P", "P", "B", "B", "B", "B", "B", "P", "P", "P", "P", "P", "B", "B", "B", "B", "B", "P", "P", "P", "P", "P", "B", "B", "B", "B", "B", "P", "P", "P", "P", "P", "B", "B", "B", "B", "B", "P", "P", "P", "P", "P", "B", "B", "B", "B", "B", "P", "P", "P", "P", "P", "B", "B", "B", "B", "B", "P", "P", "P", "P", "P", "B", "B", "B", "B", "B", "P", "P", "P", "P", "P", "B", "B", "B", "B", "B", "P", "P", "P", "P", "P", "P", "La", "La", "La", "La", "Ge", "Ge", "Ge", "Ge", "La", "La", "La", "La", "Ge", "Ge", "Ge", "Ge", "La", "La", "La", "La", "Ge", "Ge"], "cartesian_positions_angstrom": [[-0.454, 6.048, -14.444], [-1.55, 3.461, -14.389], [-3.577, 7.876, -13.344], [-0.407, 1.008, -13.102], [-3.149, 5.292, -12.522], [-0.702, 8.312, -12.507], [0.252, 4.651, -11.774], [-1.591, 6.494, -10.282], [1.606, 6.876, -10.219], [-1.628, 2.807, -10.242], [-4.826, 3.617, -10.207], [-4.792, 5.912, -10.124], [-0.014, 6.463, -9.111], [-3.165, 6.349, -9.088], [-0.017, 0.102, -9.071], [-3.213, 3.2, -9.073], [-0.008, 3.118, -9.063], [-3.227, 8.023, -8.023], [0.026, 4.808, -8.006], [-0.053, 8.023, -7.918], [-3.134, 4.79, -7.916], [-0.011, 1.603, -7.84], [1.609, 4.806, -6.844], [-1.641, 8.016, -6.816], [-1.558, 4.8, -6.804], [-4.775, 4.803, -6.785], [-1.635, 1.611, -6.775], [-4.81, 3.199, -5.663], [1.62, 3.213, -5.676], [1.59, 6.4, -5.674], [-1.594, 3.21, -5.654], [-1.601, 6.41, -5.678], [-0.004, 6.409, -4.534], [-3.204, 3.206, -4.53], [-3.197, 6.41, -4.535], [-0.006, 0.0, -4.535], [0.012, 3.204, -4.533], [-3.205, 1.602, -3.399], [-3.205, 4.807, -3.399], [-3.205, 8.012, -3.399], [0.0, 1.602, -3.399], [0.0, 4.807, -3.399], [1.602, 4.807, -2.266], [-1.602, 1.602, -2.266], [-1.602, 4.807, -2.266], [-1.602, 8.012, -2.266], [-4.807, 4.807, -2.266], [1.602, 6.409, -1.133], [-1.602, 3.205, -1.133], [-1.602, 6.409, -1.133], [-4.807, 3.205, -1.133], [1.602, 3.205, -1.133], [-3.205, 6.409, 0.0], [0.0, 0.0, 0.0], [0.0, 3.205, 0.0], [0.0, 6.409, 0.0], [-3.205, 3.205, 0.0], [-3.205, 8.012, 1.133], [0.0, 1.602, 1.133], [0.0, 4.807, 1.133], [-3.205, 1.602, 1.133], [-3.205, 4.807, 1.133], [-1.602, 4.807, 2.266], [-1.602, 8.012, 2.266], [-4.807, 4.807, 2.266], [1.602, 4.807, 2.266], [-1.602, 1.602, 2.266], [-1.602, 6.409, 3.399], [-4.807, 3.205, 3.399], [1.602, 3.205, 3.399], [1.602, 6.409, 3.399], [-1.602, 3.205, 3.399], [0.0, 3.2, 4.533], [-0.0, 6.412, 4.535], [-3.204, 3.209, 4.536], [-3.204, 6.409, 4.532], [-0.002, -0.004, 4.536], [-0.002, 4.804, 5.663], [-3.209, 1.609, 5.674], [-3.208, 4.813, 5.671], [-3.204, 8.004, 5.671], [0.004, 1.597, 5.673], [1.596, 4.777, 6.794], [-1.602, 4.827, 6.796], [-1.601, 1.606, 6.802], [-4.804, 4.796, 6.82], [-1.607, 8.028, 6.819], [1.605, 6.38, 7.899], [-1.61, 3.236, 7.922], [-1.597, 6.431, 7.948], [1.583, 3.174, 7.957], [-4.797, 3.208, 7.989], [0.036, 6.412, 9.052], [-3.22, 6.371, 9.075], [3.169, 6.409, 9.083], [-0.036, 3.192, 9.086], [-3.168, 3.225, 9.133], [-0.095, 4.823, 10.167], [-3.112, 7.96, 10.17], [-2.804, 1.574, 10.225], [-0.391, 1.611, 10.246], [-3.174, 4.843, 10.29], [1.631, 4.971, 11.572], [-4.794, 3.175, 11.9], [-1.272, 5.247, 12.689], [-1.689, 1.338, 13.092], [-4.413, 6.812, 14.06], [-1.392, 7.707, 14.563], [-3.281, 3.853, 14.591], [-0.777, 3.301, 15.339], [0.562, 5.997, 15.426], [-6.026, 3.602, 16.147], [-2.36, 5.79, 16.927], [-2.897, 2.061, 17.311], [0.731, 4.241, 18.017], [-2.653, 8.324, 18.828], [-4.586, 4.462, 18.79], [-1.933, 4.011, 19.652], [-0.694, 6.552, 19.65], [-0.88, 1.088, 20.347], [-3.689, 6.367, 21.085], [-4.08, 2.669, 21.548], [-0.453, 4.892, 22.37], [2.565, 5.787, 22.884], [0.454, 1.883, 23.071]]}, "structure_relaxed_in_r2scan": {"lattice_angstrom": [[3.205, 6.409, 0.0], [-6.409, 3.205, 0.0], [-1.641, 1.09, 38.255]], "species": ["Ge", "Ge", "P", "La", "La", "La", "La", "P", "P", "P", "P", "P", "B", "B", "B", "B", "B", "P", "P", "P", "P", "P", "B", "B", "B", "B", "B", "P", "P", "P", "P", "P", "B", "B", "B", "B", "B", "P", "P", "P", "P", "P", "B", "B", "B", "B", "B", "P", "P", "P", "P", "P", "B", "B", "B", "B", "B", "P", "P", "P", "P", "P", "B", "B", "B", "B", "B", "P", "P", "P", "P", "P", "B", "B", "B", "B", "B", "P", "P", "P", "P", "P", "B", "B", "B", "B", "B", "P", "P", "P", "P", "P", "B", "B", "B", "B", "B", "P", "P", "P", "P", "P", "P", "La", "La", "La", "La", "Ge", "Ge", "Ge", "Ge", "La", "La", "La", "La", "Ge", "Ge", "Ge", "Ge", "La", "La", "La", "La", "Ge", "Ge"], "cartesian_positions_angstrom": [[-0.57, 6.122, -14.491], [-1.557, 3.479, -14.395], [-3.558, 7.851, -13.314], [-0.43, 0.98, -13.26], [-3.175, 5.287, -12.537], [-0.674, 8.324, -12.488], [0.201, 4.64, -11.887], [-1.585, 6.454, -10.268], [1.604, 6.858, -10.207], [-1.614, 2.805, -10.198], [-4.806, 3.608, -10.18], [-4.794, 5.96, -10.122], [-0.013, 6.455, -9.097], [-3.163, 6.359, -9.087], [-0.009, 0.105, -9.075], [-3.208, 3.201, -9.06], [0.002, 3.122, -9.047], [-3.224, 8.027, -8.012], [0.023, 4.804, -7.984], [-0.048, 8.021, -7.914], [-3.136, 4.799, -7.914], [-0.008, 1.604, -7.84], [1.609, 4.81, -6.836], [-1.639, 8.021, -6.814], [-1.561, 4.802, -6.795], [-4.773, 4.798, -6.785], [-1.631, 1.613, -6.775], [-4.813, 3.202, -5.657], [1.62, 3.212, -5.676], [1.587, 6.405, -5.672], [-1.591, 3.209, -5.651], [-1.604, 6.416, -5.676], [-0.007, 6.409, -4.534], [-3.204, 3.206, -4.529], [-3.199, 6.409, -4.533], [-0.01, -0.001, -4.534], [0.014, 3.204, -4.532], [-3.205, 1.602, -3.399], [-3.205, 4.807, -3.399], [-3.205, 8.012, -3.399], [0.0, 1.602, -3.399], [0.0, 4.807, -3.399], [1.602, 4.807, -2.266], [-1.602, 1.602, -2.266], [-1.602, 4.807, -2.266], [-1.602, 8.012, -2.266], [-4.807, 4.807, -2.266], [1.602, 6.409, -1.133], [-1.602, 3.205, -1.133], [-1.602, 6.409, -1.133], [-4.807, 3.205, -1.133], [1.602, 3.205, -1.133], [-3.205, 6.409, 0.0], [0.0, 0.0, 0.0], [0.0, 3.205, 0.0], [0.0, 6.409, 0.0], [-3.205, 3.205, 0.0], [-3.205, 8.012, 1.133], [0.0, 1.602, 1.133], [0.0, 4.807, 1.133], [-3.205, 1.602, 1.133], [-3.205, 4.807, 1.133], [-1.602, 4.807, 2.266], [-1.602, 8.012, 2.266], [-4.807, 4.807, 2.266], [1.602, 4.807, 2.266], [-1.602, 1.602, 2.266], [-1.602, 6.409, 3.399], [-4.807, 3.205, 3.399], [1.602, 3.205, 3.399], [1.602, 6.409, 3.399], [-1.602, 3.205, 3.399], [0.001, 3.201, 4.532], [0.002, 6.411, 4.534], [-3.204, 3.21, 4.536], [-3.203, 6.409, 4.529], [-0.001, -0.005, 4.534], [0.001, 4.805, 5.661], [-3.205, 1.609, 5.673], [-3.205, 4.815, 5.67], [-3.202, 8.002, 5.668], [0.006, 1.597, 5.669], [1.601, 4.778, 6.789], [-1.597, 4.828, 6.793], [-1.594, 1.608, 6.8], [-4.803, 4.796, 6.814], [-1.605, 8.023, 6.815], [1.612, 6.38, 7.889], [-1.601, 3.24, 7.918], [-1.591, 6.428, 7.945], [1.589, 3.176, 7.952], [-4.794, 3.207, 7.975], [0.05, 6.422, 9.044], [-3.214, 6.361, 9.073], [3.174, 6.403, 9.069], [-0.027, 3.202, 9.086], [-3.162, 3.224, 9.116], [-0.056, 4.838, 10.155], [-3.089, 7.952, 10.15], [-2.795, 1.585, 10.197], [-0.386, 1.614, 10.213], [-3.21, 4.829, 10.283], [1.656, 4.96, 11.57], [-4.851, 3.165, 11.916], [-1.27, 5.21, 12.679], [-1.734, 1.333, 13.103], [-4.396, 6.798, 14.058], [-1.371, 7.672, 14.562], [-3.264, 3.811, 14.59], [-0.814, 3.298, 15.33], [0.523, 6.004, 15.418], [-6.093, 3.627, 16.142], [-2.407, 5.815, 16.935], [-2.898, 2.05, 17.33], [0.771, 4.212, 17.994], [-2.614, 8.299, 18.851], [-4.533, 4.458, 18.817], [-2.003, 4.005, 19.688], [-0.752, 6.521, 19.654], [-0.879, 1.088, 20.326], [-3.705, 6.398, 21.111], [-4.135, 2.652, 21.599], [-0.481, 4.923, 22.42], [2.504, 5.906, 22.967], [0.488, 1.899, 23.088]]}}], "notes_on_the_results": {"notes": ["in cells 1, 2 and 3 the two interfaces together are rich in the semiconductor's anions, as the search could choose among a face's endings and add atoms; a real contact with fewer to draw on could have another barrier", "a negative interface energy may mean that the two crystals gain by reacting, or may come from where a free chemical potential was put in its range. The barrier is that of the arrangements found, and another search could give a different one", "the search could add or remove atoms at the chemical potentials given, as if from a reservoir, and the interface energy includes what that gained; had the two crystals been their only source, with pure elements left over, the same cells would give 1.02 J/m², or less if those elements reacted in turn"]}, "run_times": ["structure search with the learned potential PET-MAD, 4 runs (125 to 152 atoms): 669 to 1,079 s each on 16 vCPUs (AMD EPYC).", "r²SCAN relaxation in our DFT code, 3 runs (125 to 152 atoms): 91 to 155 s each on 16 vCPUs (AMD EPYC).", "r²SCAN single point in our DFT code (150 atoms): 479 s on 16 vCPUs (AMD EPYC).", "r²SCAN single point in our DFT code, 2 runs (125 to 152 atoms): 98 to 146 s each on 16 vCPUs (AMD EPYC)."]}